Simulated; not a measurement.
{"material": "amorphous LaAlO₃", "defect": "Se in place of Al", "method": "These results are calculated by density functional theory, in the hybrid HSE06 unless a key names another functional. The film is modelled by 6 periodic cells, with no surface, which were chosen from 8 for a low energy and a wide gap. First the learned potential PET-MAD-S 1.6 quenched them from the melt at about 60 K/ps, with springs to keep hot anions from pairing. r²SCAN then aged each by keeping whichever of over 100 local disturbances lowered it, and r²SCAN+rVV10 relaxed it to zero stress. Plain r²SCAN then relaxed its atoms once more. Each site is a random Al atom of a cell. The film only relaxes about the defect, and isn't melted or annealed with it, so an impurity that was there during growth may be bonded otherwise. Our plane-wave PAW DFT code relaxed each charge at fixed volume and spin, first in r²SCAN (500 eV) from distorted starts and from the neighbouring charges' structures, and then in HSE06 (450 eV) from the best of those, at the k-point (¼, ¼, ¼), with Γ too for the band edges. Spin–orbit coupling and zero-point motion are left out. Charged cells have Kumagai and Oba's correction, and vertical levels that of Gake et al., both in our own code, with the film's dielectric constants from perturbation theory in r²SCAN, at Γ in one to three of its cells.", "known_error": "In our tests, mostly on vacancies, H and main-group guests in oxides and nitrides, a site's thermodynamic level in HSE06 moved by 0.05 eV in VASP at the same structures (root mean square), by 0.2 in a cell four times as large, and by 0.2 with 60% more starts, which moved a mean of six sites by 0.1. Most hardly moved, and a few by 1 eV or more. Those starts moved HSE06's vertical levels by 0.4 eV, and formation energies in both HSE06 and r²SCAN by 0.2, apart from two sites in Si₃N₄. Where we compared them, HSE06's gaps of such cells lay from about 1.5 eV under measured ones (SiO₂ and AlN) to about 1 over (Nb₂O₅), so whether a level near an edge is in a real film's gap isn't settled.", "check_against_measurements": "In HSE06, eleven vertical levels in amorphous oxides were 0.9 eV from measured absorption, photoemission and detrapping energies (root mean square), which misses our bar of 0.6, though an absorption also has the attraction that these leave out. The error in a change was 1.2 eV, against 2.1 for predicting none. HSE06's thermodynamic levels in two silicate glasses failed against redox potentials in melts: under 80% of pairs were in order, and changes were worse than predicting none. A melt compensates each charge and these cells don't, and the errors follow the defect's charge, by about 1 eV for each unit.", "definitions": "A level is the Fermi level at which two relaxed charges are equal in energy, whatever barrier lies between them. A vertical level keeps the atoms of its first charge, and has no attraction between electron and hole. Each method's edges are its own highest filled and lowest empty levels of the same cell with nothing added. They can be tail states, and they and the film's own traps can lie on the miscoordinated atoms that a fast quench leaves. U is the level at which a charge gains an electron less that at which it loses one. It is given only at sites where every carrier is on or beside the defect, and the spin on the Se changes in both steps with no bond between anions made or broken, so its mean needn't be the difference of the mean levels. A carrier counts as spread if under about half of it lies in a sphere of 15 atoms' volume. So small a cell can't hold a shallow, hydrogen-like state. A state with no unpaired electron is spin-restricted. Each method has its own state of each charge, which is the lowest that it found, except that one with a spread carrier has to be 0.7 eV lower to count, and one with a carrier trapped elsewhere 0.5 eV. Charges that weren't tried can be lower, as the film itself can trap further carriers. A bond is any contact within 0.45 Å of the covalent radii's sum that no third atom bridges at over 80°. Formation energies have the Fermi level at the method's own valence edge, and exchange atoms with trigonal Se and fcc Al. They leave out what the glass itself gained, where undoing the defect shows a gain. If the Se held all the change, its formal valence would be the charge plus 3. An atom's spin or share is that in its Voronoi cell.", "charges_tried": ["+3", "+2", "+1", "0"], "site": "6 of 6", "place_angstrom": [2.9, 1.43, 7.67], "bonds_of_the_Al_that_was_there_in_r2scan": "O at 1.71, O at 1.74, O at 1.78, O at 1.79 Å", "the_host_cells_atoms_by_number_of_bonds_in_r2scan": {"Al": {"4": 16, "5": 5}, "La": {"6": 9, "7": 7, "8": 5}, "O": {"3": 21, "4": 41, "5": 1}}, "structure_before_relaxing_made_from_the_r2scan_host": {"lattice_angstrom": [[11.279, -0.109, -0.594], [-0.114, 11.239, 0.121], [-0.589, 0.108, 11.997]], "positions_angstrom": {"Al1": [9.94, 8.57, 10.46], "Al2": [1.31, 3.86, 5.98], "Al3": [10.45, 3.43, 3.3], "Al4": [5.85, 9.24, 1.19], "Al5": [0.14, 8.69, 5.21], "Al6": [9.59, 3.07, 6.33], "Al7": [3.1, 6.09, 8.29], "Al8": [7.46, 5.96, 12.18], "Al9": [9.51, 1.26, 1.74], "Al10": [6.97, 2.63, 9.95], "Al11": [7.73, 1.95, 4.01], "Al12": [1.02, 6.56, 10.64], "Al13": [4.09, 8.03, -1.28], "Al14": [3.2, 5.83, 5.51], "Al15": [5.57, 4.39, 4.13], "Al16": [6.9, 6.48, 2.33], "Al17": [8.65, 10.23, 0.07], "Al18": [3.39, 0.26, 1.31], "Al19": [0.38, 6.06, 7.49], "Al20": [5.07, 5.32, 10.15], "La21": [3.29, 6.24, 1.86], "La22": [3.0, 9.24, 7.44], "La23": [2.47, 3.36, 10.62], "La24": [6.49, 8.39, 9.4], "La25": [5.67, 3.47, 7.23], "La26": [9.36, 8.52, 7.25], "La27": [5.06, 0.09, 10.19], "La28": [9.08, 5.77, 5.07], "La29": [-0.38, 6.76, 2.0], "La30": [3.41, 9.26, 3.7], "La31": [6.19, -0.03, 6.46], "La32": [8.96, 0.56, 8.91], "La33": [5.91, 2.95, 1.12], "La34": [8.55, 9.72, 3.63], "La35": [10.47, 3.39, 11.4], "La36": [0.28, 0.66, 5.88], "La37": [0.44, 10.24, 2.09], "La38": [1.14, 11.13, 10.22], "La39": [2.35, 2.95, 2.93], "La40": [5.87, 7.34, 5.69], "La41": [8.49, 5.42, 9.06], "O42": [10.05, 6.24, 7.57], "O43": [7.8, 10.11, 7.71], "O44": [4.28, 4.52, 11.52], "O45": [10.02, 9.05, 0.05], "O46": [1.57, 4.68, 1.62], "O47": [5.45, 8.87, -0.49], "O48": [0.56, 2.77, 4.67], "O49": [4.42, 1.54, 6.82], "O50": [6.34, 4.17, 9.41], "O51": [10.55, 2.68, 1.72], "O52": [10.29, 0.15, 2.89], "O53": [5.69, 7.78, 2.22], "O54": [6.78, 5.72, 3.92], "O55": [6.08, 1.93, 11.24], "O56": [4.24, 6.98, 9.54], "O57": [7.68, 0.33, 4.65], "O58": [6.68, 1.51, 8.58], "O59": [2.32, 4.55, 4.65], "O60": [10.34, 9.75, 5.46], "O61": [2.46, 0.36, 2.83], "O62": [4.8, 9.48, 5.58], "O63": [2.11, 10.65, 0.44], "O64": [2.74, 9.44, 9.84], "O65": [7.03, 6.85, 7.61], "O66": [8.15, 7.94, 5.11], "O67": [3.2, 1.43, 9.42], "O68": [1.76, 11.21, 7.68], "O69": [3.74, 1.91, 0.81], "O70": [6.9, 5.05, 1.28], "O71": [7.93, 1.84, 2.27], "O72": [5.0, 10.03, 8.38], "O73": [-0.17, 7.5, 11.46], "O74": [1.76, 8.05, 2.31], "O75": [3.71, 7.02, 6.89], "O76": [9.73, 0.44, 0.22], "O77": [6.35, 2.88, 4.53], "O78": [10.95, 4.28, 6.1], "O79": [9.6, 5.23, -0.3], "O80": [10.29, 5.15, 3.21], "O81": [9.19, 2.9, 4.52], "O82": [7.48, 9.91, 1.35], "O83": [4.47, 4.18, 2.79], "O84": [6.51, 6.32, 10.75], "O85": [10.36, 9.87, 9.31], "O86": [1.48, 6.78, 8.87], "O87": [7.29, 10.44, 10.52], "O88": [0.49, 1.96, 10.84], "O89": [10.61, 8.47, 3.05], "O90": [1.66, 9.57, 5.23], "O91": [8.7, 2.83, 9.94], "O92": [10.01, 1.5, 6.92], "O93": [2.48, 7.03, 11.57], "O94": [4.65, 10.42, 1.75], "O95": [8.7, 7.77, 9.56], "O96": [3.88, 4.6, 8.82], "O97": [0.07, 7.25, 6.17], "O98": [4.83, 4.97, 5.63], "O99": [0.63, 4.86, 10.64], "O100": [8.22, 4.0, 6.88], "O101": [8.39, 7.03, 1.53], "O102": [3.68, 6.97, 4.21], "O103": [1.99, 5.31, 6.94], "O104": [1.78, 2.51, 6.96], "Se105": [2.9, 1.43, 7.67]}}, "gap_in_hse06_ev": 5.2, "gap_in_r2scan_ev": 4.15, "levels": [{"charges": "+3/+2", "above_valence_edge_in_hse06_ev": 1.6, "below_conduction_edge_in_hse06_ev": 3.6, "above_valence_edge_in_r2scan_ev": 0.69}, {"charges": "+2/+1", "above_valence_edge_in_hse06_ev": 0.53, "below_conduction_edge_in_hse06_ev": 4.67, "above_valence_edge_in_r2scan_ev": -0.18}, {"charges": "+1/0", "above_valence_edge_in_hse06_ev": 3.75, "below_conduction_edge_in_hse06_ev": 1.45, "above_valence_edge_in_r2scan_ev": 2.68}, {"charges": "+3/+1", "above_valence_edge_in_hse06_ev": 1.07, "below_conduction_edge_in_hse06_ev": 4.14, "above_valence_edge_in_r2scan_ev": 0.26}], "vertical_levels": [{"from_charge": "+3", "to_charge": "+2", "above_valence_edge_in_hse06_ev": 4.63, "below_conduction_edge_in_hse06_ev": 0.57}, {"from_charge": "+2", "to_charge": "+1", "above_valence_edge_in_hse06_ev": 2.38, "below_conduction_edge_in_hse06_ev": 2.82}, {"from_charge": "0", "to_charge": "+1", "above_valence_edge_in_hse06_ev": 0.56, "below_conduction_edge_in_hse06_ev": 4.64}], "u_by_charge_in_hse06_ev": {"+2": -1.07, "+1": 3.22}, "states_in_hse06": [{"charge": "+3", "unpaired_electrons": 0, "lowest_of_the_charges_tried_at_fermi_levels": "below 1.07 eV", "formation_energy_in_r2scan_ev": 4.39, "correction_included_in_hse06_ev": 1.27, "bonds_of_the_added_Se": "O at 1.62, O at 1.63, O at 1.64, O at 1.64 Å", "other_minima": [{"uncorrected_energy_over_this_in_hse06_ev": 0.99, "unpaired_electrons": 2, "carriers": "some trapped elsewhere in the film"}], "unpaired_electrons_tried_in_either_method": [0, 2], "starts": {"HSE06": 2, "r²SCAN": 18}, "largest_force_ev_per_angstrom": 0.015, "relaxed_positions_of_atoms_that_moved_over_0.15_angstrom": {"Al2": [1.25, 4.01, 5.93], "Al4": [5.81, 9.05, 1.16], "Al6": [9.55, 3.23, 6.43], "Al15": [5.62, 4.23, 4.21], "Al16": [6.9, 6.3, 2.32], "Al18": [3.46, 0.0, 1.16], "La21": [3.39, 6.01, 1.75], "La23": [2.39, 3.46, 10.75], "La25": [5.86, 3.64, 7.3], "La30": [3.34, 9.02, 3.65], "La36": [-0.45, 0.76, 5.81], "La37": [0.33, 10.44, 2.08], "La38": [1.13, 11.08, 10.39], "La39": [2.43, 2.79, 3.05], "La41": [8.56, 5.54, 9.15], "O46": [2.04, 4.07, 1.26], "O49": [4.08, 1.68, 6.59], "O53": [5.65, 7.52, 2.05], "O54": [6.81, 5.57, 3.93], "O55": [6.29, 1.93, 11.25], "O57": [7.95, 0.3, 4.77], "O58": [6.6, 1.63, 8.53], "O61": [2.51, 0.44, 2.62], "O63": [2.02, 10.37, 0.5], "O67": [3.15, 1.52, 9.12], "O68": [1.75, 11.45, 7.36], "O69": [4.12, 1.24, 0.11], "O70": [7.01, 4.89, 1.26], "O72": [4.94, 10.21, 8.36], "O74": [1.82, 7.62, 2.33], "O77": [6.4, 2.75, 4.82], "O83": [4.59, 3.87, 2.85], "O89": [10.69, 8.61, 3.01], "O90": [1.76, 9.38, 5.3], "O92": [9.87, 1.66, 7.06], "O94": [4.59, 10.12, 1.85], "O100": [8.19, 4.2, 6.88], "O102": [3.83, 6.85, 4.18], "O104": [1.73, 2.8, 7.29], "Se105": [2.75, 1.56, 7.52]}}, {"charge": "+2", "unpaired_electrons": 1, "carriers": "on or beside the defect", "formation_energy_in_r2scan_ev": 5.08, "correction_included_in_hse06_ev": 0.63, "bonds_of_the_added_Se": "O at 1.66, O at 1.70, O at 1.78, O at 1.83 Å", "atoms_with_most_spin": [{"atom": "O67", "spin": 0.31, "from_the_added_atom_angstrom": 1.8, "bonds": "Se at 1.83, La at 2.50, La at 2.59, La at 2.64 Å"}, {"atom": "O104", "spin": 0.29, "from_the_added_atom_angstrom": 1.8, "bonds": "Se at 1.78, Al at 1.82, La at 2.59 Å"}, {"atom": "Se105", "spin": 0.28}], "other_minima": [{"uncorrected_energy_over_this_in_hse06_ev": -0.17, "unpaired_electrons": 1, "carriers": "some trapped elsewhere in the film"}], "unpaired_electrons_tried_in_either_method": [1], "starts": {"HSE06": 3, "r²SCAN": 25}, "largest_force_ev_per_angstrom": 0.03, "relaxed_positions_of_atoms_that_moved_over_0.15_angstrom": {"Al2": [1.28, 4.0, 5.73], "La23": [2.39, 3.46, 10.97], "La25": [5.87, 3.63, 7.25], "La29": [-0.48, 6.91, 1.99], "La36": [0.19, 0.7, 5.7], "La38": [1.13, 11.1, 10.36], "La39": [2.54, 2.84, 2.94], "O46": [1.94, 4.22, 1.3], "O48": [0.54, 2.87, 4.49], "O49": [4.29, 1.61, 7.09], "O51": [10.31, 2.75, 1.65], "O53": [5.63, 7.58, 2.09], "O59": [2.28, 4.75, 4.45], "O68": [1.87, 11.54, 7.75], "O69": [3.86, 1.76, 0.86], "O70": [7.02, 4.94, 1.28], "O71": [7.82, 1.73, 2.37], "O74": [1.73, 7.92, 2.39], "O76": [9.72, 0.31, 0.37], "O77": [6.36, 2.87, 4.72], "O90": [1.63, 9.65, 5.36], "O94": [4.61, 10.25, 1.86], "O104": [1.99, 2.45, 6.36], "Se105": [2.8, 1.79, 7.8]}}, {"charge": "+1", "unpaired_electrons": 0, "carriers": "on or beside the defect", "lowest_of_the_charges_tried_at_fermi_levels": "above 1.07 eV and below 3.75 eV", "formation_energy_in_r2scan_ev": 4.9, "correction_included_in_hse06_ev": 0.2, "bonds_of_the_added_Se": "O at 1.67, O at 1.72, O at 1.74 Å", "other_minima": [{"uncorrected_energy_over_this_in_hse06_ev": 0.15, "unpaired_electrons": 0}], "unpaired_electrons_tried_in_either_method": [0, 2], "starts": {"HSE06": 2, "r²SCAN": 26}, "largest_force_ev_per_angstrom": 0.011, "relaxed_positions_of_atoms_that_moved_over_0.15_angstrom": {"Al2": [1.33, 4.03, 5.67], "Al3": [10.37, 3.5, 3.17], "Al6": [9.74, 3.07, 6.24], "La23": [2.53, 3.37, 10.87], "La25": [5.97, 3.78, 7.24], "La29": [-0.51, 6.93, 1.99], "La31": [6.2, -0.06, 6.66], "La32": [9.38, 0.9, 8.98], "La36": [0.33, 0.69, 5.6], "La38": [1.23, 11.04, 10.31], "La39": [2.59, 2.88, 2.98], "La40": [5.94, 7.46, 5.82], "O42": [10.03, 6.27, 7.43], "O43": [7.24, 9.26, 7.28], "O46": [1.85, 4.26, 1.38], "O48": [0.54, 2.91, 4.44], "O49": [4.36, 1.71, 7.27], "O51": [10.22, 2.75, 1.62], "O53": [5.59, 7.61, 2.06], "O55": [6.25, 1.89, 11.31], "O57": [7.71, 0.36, 4.88], "O58": [6.89, 1.47, 8.58], "O59": [2.27, 4.86, 4.39], "O62": [4.69, 9.62, 5.66], "O64": [2.53, 9.2, 9.74], "O65": [6.8, 6.24, 7.57], "O67": [3.16, 1.28, 10.05], "O68": [1.93, 11.64, 7.71], "O69": [3.83, 1.87, 1.02], "O70": [7.02, 4.96, 1.31], "O71": [7.8, 1.66, 2.41], "O72": [4.89, 10.08, 8.49], "O73": [-0.2, 7.5, 11.29], "O76": [9.68, 0.28, 0.35], "O77": [6.39, 2.95, 4.67], "O86": [1.48, 6.63, 8.83], "O87": [7.3, 10.28, 10.48], "O88": [0.0, 1.73, 10.67], "O89": [10.58, 8.62, 3.04], "O90": [1.59, 9.71, 5.31], "O92": [10.29, 1.53, 6.81], "O94": [4.6, 10.31, 1.83], "O95": [8.66, 7.77, 9.41], "O100": [8.4, 3.91, 6.94], "O102": [3.81, 7.09, 4.25], "O104": [2.18, 2.47, 6.15], "Se105": [2.76, 1.97, 7.71]}}, {"charge": "0", "unpaired_electrons": 1, "carriers": "on or beside the defect", "lowest_of_the_charges_tried_at_fermi_levels": "above 3.75 eV", "formation_energy_in_r2scan_ev": 7.59, "bonds_of_the_added_Se": "O at 1.69, O at 1.70, La at 3.22 Å", "atoms_with_most_spin": [{"atom": "Se105", "spin": 0.52}, {"atom": "O67", "spin": 0.22, "from_the_added_atom_angstrom": 2.4, "bonds": "La at 2.33, La at 2.36, La at 2.43 Å"}, {"atom": "O49", "spin": 0.12, "from_the_added_atom_angstrom": 1.7, "bonds": "Se at 1.69, La at 2.62, La at 2.75 Å"}], "other_minima": [{"uncorrected_energy_over_this_in_hse06_ev": 0.13, "unpaired_electrons": 1}, {"uncorrected_energy_over_this_in_hse06_ev": 0.82, "unpaired_electrons": 1, "carriers": "some trapped elsewhere in the film"}], "unpaired_electrons_tried_in_either_method": [1], "starts": {"HSE06": 3, "r²SCAN": 33}, "largest_force_ev_per_angstrom": 0.036, "relaxed_positions_of_atoms_that_moved_over_0.15_angstrom": {"La22": [2.93, 9.43, 7.44], "La25": [6.1, 4.01, 7.26], "La26": [9.82, 8.76, 7.33], "La36": [0.34, 0.51, 5.91], "La41": [8.63, 5.49, 9.13], "O49": [3.6, 0.6, 6.43], "O50": [6.43, 4.22, 9.55], "O58": [6.57, 1.63, 8.43], "O60": [10.27, 9.71, 5.27], "O62": [4.98, 9.51, 5.44], "O65": [6.77, 6.36, 7.63], "O67": [3.15, 1.3, 9.56], "O68": [0.86, 10.45, 7.85], "O77": [6.39, 2.93, 4.68], "O85": [10.26, 9.96, 9.49], "O100": [8.43, 4.06, 6.95], "Se105": [3.53, 2.07, 7.27]}}]}